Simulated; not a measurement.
{"formula": "GdRh2B2C", "space_group": "I4/mmm", "property": "Mössbauer parameters", "of": {"nucleus": "155Gd"}, "method": {"name": "r²SCAN", "program": "dft", "known_error": "In our tests its isomer shifts missed 17 measured ones by 0.02 mm/s on average, of a range of 0.7."}, "notes": ["The parameters are for atoms at rest. Velocities are for the γ ray of 86.5 keV. The coupling is eQVzz, for the ground level's tabulated quadrupole moment Q of +1270 mb (Stone, IAEA, INDC(NDS)-0833, 2021).", "The isomer shift is against a source in SmPd₃, from the density at the nucleus by a straight line that is fitted to the measured shifts of 17 sites. Thirteen of those sites are in closely related silicides, and none is in an oxide. In our tests on three metals, Vzz was 0.4 to 1.6 times the measured one.", "Spin–orbit coupling is left out, which can move the gradients at and beside Gd. In our tests it moved some heavy elements' by next to nothing, and Bi's in Bi₂Se₃ by over half.", "The gradients are those of the magnetic state, whose order, uneven filling of the orbitals or slight distortion can give a site a gradient or an asymmetry that the structure's symmetry forbids.", "The remaining notes are on the crystal's structure and ground state.", "r²SCAN can choose the wrong magnetic order in a metal."], "caution": "The crystal's structure or ground state is in some doubt; see the notes after the results.", "values": {"sites": {"Gd": {"isomer_shift_mm_per_s": 0.59, "quadrupole_coupling_mm_per_s": 0.46, "Vzz_1e21_V_per_m2": 1.04, "asymmetry": 0, "Vzz_axis": "along c"}}}, "structure": {"cell": {"a": 3.79, "c": 10.323}, "sites": [["Gd", "2a", 0, 0, 0], ["Rh", "4d", 0, 0.5, 0.25], ["B", "4e", 0, 0, 0.3552], ["C", "2b", 0, 0, 0.5]], "relaxed_in": "r²SCAN", "starting_structure": "a calculated one from the Materials Project"}, "ground_state": {"method": "r²SCAN", "program": "dft", "energy_above_hull_meV_per_atom": 0, "magnetic_order": "ferromagnetic", "kind_of_order_is_decided_in_this_method": false}, "notes_on_the_results": {"notes": ["No hyperfine field is given, since in our tests at Eu and Gd its contact part was 3 to 8 times the whole measured field.", "The remaining notes are on the crystal's structure and ground state.", "The magnetic order is undecided, since the lowest states are too close to rank with confidence."]}, "run_times": {"this_property": ["r²SCAN single point with electric field gradients, 5 runs (6 atoms, spin-polarised): from 62 s to 2.1 min (both of those: 3,087 k-points) on 16 vCPUs (AMD EPYC), summing to 7.8 min."]}}